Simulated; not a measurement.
{"formula": "TiNi6Al", "space_group": "P4/mmm", "property": "magnetic moments under pressure", "method": {"name": "r²SCAN, from cells of slightly less and more volume with the shape and atoms relaxed, at 0 K", "program": "dft", "known_error": "In our tests of r²SCAN on three strongly magnetic metals, the net moment's fall with pressure was within 12% of the measured one in two of them, but three times too small in YFe₂, and in 29 crystals whose d ln m/d ln V was 1 or more, another meta-GGA found no magnetic order in half, and typically differed by a factor of two in the rest."}, "caution": "The crystal's structure or ground state is in some doubt; see the notes after the results.", "structure": {"cell": {"a": 3.561, "c": 7.034}, "sites": [["Ti", "1a", 0, 0, 0], ["Ni", "1c", 0.5, 0.5, 0], ["Ni", "1d", 0.5, 0.5, 0.5], ["Ni", "4i", 0, 0.5, 0.253], ["Al", "1b", 0, 0, 0.5]], "relaxed_in": "r²SCAN", "starting_structure": "a calculated one from the Materials Project"}, "values": {"log_moment_slope_with_log_volume": 1.42, "hydrostatic_bulk_modulus_GPa": 209}, "ground_state": {"method": "r²SCAN", "program": "dft", "energy_above_hull_meV_per_atom": 0, "magnetic_order": "ferromagnetic", "kind_of_order_is_decided_in_this_method": false}, "notes_on_the_results": {"notes": ["With 2% less and more volume (steps of 0.02 in ln V), and the shape and atoms relaxed, in the same magnetic order, the pressure changes by +4.37 and −3.98 GPa, which is a bulk modulus of 209 GPa. Each 1% of volume changes a by 0.33% and c by 0.33%.", "The integral of the spin density's size, which is 0.14 μB per atom, changes by −2.76% when squeezed and by +2.91% when stretched, so d ln m/d ln V is 1.42. The net moment changes by −0.006 and +0.006 μB per formula unit.", "The remaining notes are on the crystal's structure and ground state.", "The magnetic order is undecided, since the lowest states are too close to rank with confidence. DFT often gives a metal weak moments that the real one lacks, so this one's may not be real."]}, "run_times": {"this_property": ["r²SCAN relaxation in a fixed cell, 7 runs (8 atoms, 968 k-points, spin-polarised): from 7 s (1 step) to 15 s (3 steps) on 16 vCPUs (AMD EPYC), summing to 84 s."]}}